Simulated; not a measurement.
{"formula": "La4GeTe3", "space_group": "Cmmm", "property": "Bader charges", "method": {"name": "r²SCAN+rVV10, with Bader's analysis of the density", "program": "our DFT code", "known_error": "In our tests on over 100 crystals, our DFT code's and VASP's mean charges of an element differed by 0.01 e in the median, and by about 0.3 e at most, in perchlorates, where our DFT code's match a calculation with all the electrons."}, "notes": ["Sites are numbered by element in the order of the structure's list, and are given only where an element's atoms differ by 0.05 e or more.", "A Bader charge is not an oxidation state: in a salt it's usually smaller, and in an alloy it also counts how the atoms share the space.", "Our own script averages the atoms' charges, and gives any maximum of the density on a bond between two like atoms of a non-metal or metalloid to those atoms.", "Electrons between the atoms, as in an electride, count as an atom's unless the density has a maximum there.", "The values leave out spin–orbit coupling."], "structure": {"cell": {"a": 9.153, "b": 12.848, "c": 4.512}, "sites": [["La", "4g", 0.2706, 0, 0], ["La", "4j", 0, 0.2621, 0.5], ["Ge", "2c", 0.5, 0, 0.5], ["Te", "2d", 0, 0, 0.5], ["Te", "4e", 0.25, 0.25, 0]], "relaxed_in": "r²SCAN+rVV10", "starting_structure": "a calculated one from the Open Quantum Materials Database"}, "values": {"mean_charges_e": {"La": 1.54, "Ge": -1.95, "Te": -1.4}, "charges_of_unlike_sites_e": {"Te1": -1.35, "Te2": -1.42}, "mean_basin_volumes_Å3": {"La": 24.6, "Ge": 38.1, "Te": 42.9}}, "ground_state": {"method": "r²SCAN+rVV10", "program": "our DFT code", "energy_above_hull_meV_per_atom": 3, "magnetic_order": "none"}, "run_times": {"this_property": ["Our DFT code, r²SCAN+rVV10 single point with Bader charges (8 atoms, 336 k-points): 14 s on 16 vCPUs (AMD EPYC)."]}}